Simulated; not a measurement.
{"formula": "YPt5Ge2", "space_group": "Immm", "property": "relaxed structure and formation energy", "method": {"name": "r²SCAN", "program": "our DFT code", "known_error": "On alloys and other crystals with few anions or none in our tests, it missed measured formation enthalpies by 0.05 eV per atom and volumes by 1.5% on average. Its competing phases and elements may have used any of our builds. Put on one zero, their energies agreed within 0.13 meV per atom in nine of ten, but about one magnetic run in fifty ended in another state."}, "notes": ["A learned potential took the relaxation's first steps, and DFT finished it. No distortion of lower symmetry was looked for, except any that an order of spins or orbitals brings, so the crystal may be unstable against one.", "The values with spin–orbit coupling rest on a further run, with no atom moved. All the others leave it out. In our tests on six compounds, our DFT code and VASP differed by 0.01 eV per atom on average in the coupling's effect on the formation energy.", "The hull is built from a list of measured and predicted phases of these elements, in the same method. Most of those were relaxed by a learned potential and then loosely by DFT, which in a few left the potential's cell as it was.", "In our tests the cohesive energies of 22 transition metals missed by 0.4 eV per atom on average, and a compound carries its elements' errors in proportion.", "The states at the Fermi level are averaged over about 0.1 eV.", "A label such as Pt1 counts that element's sites, in the structure's order.", "The formation energy is relative to hcp Y (ferromagnetic in r²SCAN, unlike the real metal; the moments lower that metal by about 40 meV per Y atom), fcc Pt and diamond Ge.", "Our list of phases has no other structure of this formula, so none was compared."], "structure": {"cell": {"a": 3.885, "b": 7.159, "c": 9.893}, "sites": [["Y", "2a", 0, 0, 0], ["Pt", "2d", 0.5, 0, 0.5], ["Pt", "8l", 0, 0.2023, 0.3583], ["Ge", "4j", 0.5, 0, 0.25]], "relaxed_in": "r²SCAN", "before_relaxation": {"source": "a calculated one from the Alexandria database", "space_group": "Immm", "cell": {"a": 3.893, "b": 7.248, "c": 9.98}, "sites": [["Y", "2a", 0, 0, 0], ["Pt", "2d", 0.5, 0, 0.5], ["Pt", "8l", 0, 0.2025, 0.3589], ["Ge", "4j", 0.5, 0, 0.2495]]}}, "values": {"formation_energy_eV_per_atom": -0.736, "energy_above_hull_meV_per_atom": 58, "cohesive_energy_eV_per_atom": 5.77, "band_gap_eV": 0.0, "states_at_fermi_level_per_eV_per_atom": 0.49, "unenhanced_sommerfeld_coefficient_mJ_per_K2_per_mol_of_atoms": 1.14, "density_g_per_cm3": 14.6, "volume_Å3_per_atom": 17.2, "magnetic_order": "none", "formation_energy_with_spin_orbit_eV_per_atom": -0.702, "band_gap_with_spin_orbit_eV": 0.0, "states_at_fermi_level_with_spin_orbit_per_eV_per_atom": 0.52, "dimensions_of_bonding": 3, "is_polar": false, "nearest_neighbours_Å": {"Pt–Ge": 2.39, "Y–Ge": 3.14}, "neighbours": {"Y": "4 Ge at 3.14 Å and 10 Pt (8 at 3.21 and 2 at 3.58 Å)", "Pt1": "2 Ge at 2.47 Å (180° apart), 8 Pt at 2.80 Å and 2 Y at 3.58 Å", "Pt2": "3 Ge (1 at 2.39 and 2 at 2.65 Å), 6 Pt (3 at 2.80, 1 at 2.90 and 2 at 2.97 Å) and 2 Y at 3.21 Å", "Ge": "7 Pt (2 at 2.39, 1 at 2.47 and 4 at 2.65 Å) and 2 Y at 3.14 Å"}, "shortest_distances_of_other_pairs_Å": {"Y–Y": 3.88, "Ge–Ge": 3.88}, "lowest_mixture_of_other_formulas": [{"formula": "Y2Pt6Ge", "space_group": "P-3m1", "share_of_atoms": 0.375, "formation_energy_eV_per_atom": -1.042, "structure_is_by_analogy": true}, {"formula": "PtGe", "space_group": "Pnma", "share_of_atoms": 0.333, "formation_energy_eV_per_atom": -0.471, "structure_is_from": "the Materials Project"}, {"formula": "YPt5Ge", "space_group": "P4/mmm", "share_of_atoms": 0.292, "formation_energy_eV_per_atom": -0.842, "structure_is_by_analogy": true}], "energy_above_that_mixture_meV_per_atom": 58}, "notes_on_the_results": {"notes": ["No lower state came from starting with parallel or opposed spins."]}, "run_times": {"relaxation_and_ground_state": ["The learned potential PET-MAD, first guess at the structure, which DFT may not use (8 atoms): 14 s on 4 vCPUs (AMD EPYC).", "Our DFT code, r²SCAN single point, 8 runs (8 atoms): from 10 s (320 k-points, light settings) to 24 s (640 k-points) on 4 vCPUs (Intel Xeon), summing to 2.1 min.", "Our DFT code, r²SCAN single point, 4 runs (16 atoms, spin-polarised, light settings): from 11 s (144 k-points) to 23 s (160 k-points) on 16 vCPUs, summing to 68 s.", "Our DFT code, r²SCAN relaxation (8 atoms, 288 k-points, 6 steps): 7 s on 16 vCPUs (AMD EPYC).", "Our DFT code, r²SCAN single point with band energies (8 atoms, 320 k-points, bands at 286 k-points): 12 s on 16 vCPUs (AMD EPYC).", "Our DFT code, r²SCAN single point with density of states (8 atoms, 135 k-points, 1,080-point k-mesh for the density of states): 22 s on 4 vCPUs (Intel Xeon).", "Our DFT code, r²SCAN+SOC single point with density of states (8 atoms, 135 k-points, 1,080-point k-mesh for the density of states): 25 s on 16 vCPUs (Intel Xeon).", "Together these used 41 vCPU-minutes."]}}